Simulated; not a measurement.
{"material": "Li", "space_group": "Im-3m (229)", "method": "Plane-wave PAW DFT in our DFT code, on a perfect, fully ordered crystal, which may really be disordered, or stable only at another pressure or temperature. The main method, r²SCAN, relaxed it at 0 K within its space group, and searched its primitive cell for a lower electronic or magnetic state. Its Fermi surface is in r²SCAN, PBEsol, LAK (the meta-GGA of Lebeda, Aschebrock and Kümmel) and HSE06, all from that structure and any moments, with no further search. Spin–orbit coupling is left out unless it's named. The interpolated bands were cut into sheets at a row of energies, for a thermal mean at 295 K, and Chambers's formula was summed over the electrons' semiclassical orbits on them, without magnetic breakdown. Except in any section on phonons, the scattering isn't calculated. Every state is assumed to have either the same mean free path λ or the same relaxation time, whose size then cancels from the weak-field Hall coefficient.", "definitions": "The Hall tensor R is that of E = (R B) × J, and is negative for electrons. Its mean is a third of its trace. The Hall density is 1/|eR|, from that mean, and counts the carriers only for a single round pocket. ρλ is the resistivity times an equal path, and its mean is that of the mean conductivity. The Hall mobility is the size of the mean R over the mean resistivity, so in an anisotropic metal it mixes directions. It's left out where the anisotropy is extreme, or puts it above the mobility for every choice of axes. The ballistic conductance is per area of the named plane. x lies along a, y in the plane of a and b, and z at right angles to both.", "tests": "Our tests, as shares of a Hall tensor's largest component (or of 0.5e-10 m³/C, if that is more), for assumed scattering: in the main method, finer meshes and sheets moved about 4,000 metals' tensors at 0 K by a median 0.3%, about one in 100 by over 10%, and the worst by 56%. Our own sum over the triangles stands in for the orbits where the usual sheets failed, where ρλ differs over tenfold between directions, or where the tensors at 0 and 295 K lie very far apart. In PBEsol, VASP with BoltzTraP2 repeated 131 cells of up to 8 atoms within a median 2.5% for equal paths and 5% for equal times, though a tenth were over about 20% off, and the worst 73%. The finer settings moved the mean transverse magnetoresistance at 100 T nm by a median 0.3% of itself and up to 20%, where it's over 0.001%. HSE06's k-mesh is twice as coarse as the others', and neither it nor the phonons' meshes were tested.", "lab_check": "Our Hall coefficients missed their lab check, which was fixed beforehand for equal paths. In 16 nonmagnetic elements at room temperature, the main method's differed from the measured ones by a median 59%, and had the wrong sign in 5 of the 14 that aren't near zero. For equal times they differed by 41%, with one of those signs wrong and another value near zero, and with the phonons' own scattering by 24% (in 15), with none wrong. Most of the measurements were taken at second hand, and one doubtful one was left out.", "series": ["Elemental metals: Hall coefficients"], "with_the_phonons'_scattering": {"method": "The linearised Boltzmann equation was solved at 295 K, at each functional's own 0 K lattice and without spin–orbit coupling, with harmonic phonons and their couplings from density-functional perturbation theory. It leaves out thermal expansion, anharmonicity, defects and all other scattering. The mean free path is ρλ over the resistivity, averaged over three axes.", "by_method": {"r²SCAN": {"Hall_coefficient_1e-10_m3_C": -1.43, "resistivity_uohm_cm": 9.86, "mean_free_path_nm": 9.81, "Hall_mobility_cm2_V_s": 15.0, "cell_lengths_A": [3.479, 3.479, 3.479]}, "PBEsol": {"Hall_coefficient_1e-10_m3_C": -1.39, "resistivity_uohm_cm": 11.0, "mean_free_path_nm": 8.57, "Hall_mobility_cm2_V_s": 13.0, "cell_lengths_A": [3.434, 3.434, 3.434]}, "RPBE": {"Hall_coefficient_1e-10_m3_C": -1.41, "resistivity_uohm_cm": 10.3, "mean_free_path_nm": 9.43, "Hall_mobility_cm2_V_s": 14.0, "cell_lengths_A": [3.48, 3.48, 3.48]}}, "the_resistivity's_lab_check": "This method passed its lab check on elemental metals. At room temperature the main method differed from the measured phonon-limited resistivities of 7 nonmagnetic cubic metals by 8% on average (6 too low), and gave no value for one hexagonal one. In the one magnet, whose scattering by spins it leaves out, it was 55% too low. It differed from less certain values for Ru by 13% on average (all too low)."}, "Hall_coefficient_at_295_K_for_assumed_scattering_1e-10_m3_C": {"r²SCAN": {"equal_mean_free_paths": -1.31, "equal_relaxation_times": -1.27}, "PBEsol": {"equal_mean_free_paths": -1.31, "equal_relaxation_times": -1.26}, "LAK": {"equal_mean_free_paths": -1.31, "equal_relaxation_times": -1.26}, "HSE06": {"equal_mean_free_paths": -1.31, "equal_relaxation_times": -1.27}}, "its_mean_for_equal_paths": {"sign": "All 4 methods with a value have it negative, though they share that assumption.", "range_across_methods_1e-10_m3_C": 0.0, "as_percent_of_their_mean_size": 0.0}, "from_that_mean": {"r²SCAN": {"sign": "as of electrons", "Hall_density_1e22_per_cm3": 4.76, "Hall_density_per_atom": 1.0, "Hall_mobility_for_each_nm_of_path_cm2_V_s": 1.36}, "PBEsol": {"sign": "as of electrons", "Hall_density_1e22_per_cm3": 4.76, "Hall_density_per_atom": 1.0, "Hall_mobility_for_each_nm_of_path_cm2_V_s": 1.36}, "LAK": {"sign": "as of electrons", "Hall_density_1e22_per_cm3": 4.76, "Hall_density_per_atom": 1.0, "Hall_mobility_for_each_nm_of_path_cm2_V_s": 1.36}, "HSE06": {"sign": "as of electrons", "Hall_density_1e22_per_cm3": 4.76, "Hall_density_per_atom": 1.0, "Hall_mobility_for_each_nm_of_path_cm2_V_s": 1.36}}, "by_band_in_r²SCAN_for_equal_paths": {"about": "The bands near the Fermi level, upwards in energy, but for those with next to no part. Two that a screw axis sticks together on a face of the zone count as one.", "bands": [{"percent_of_the_conductivity": 100.0, "part_of_the_mean_Hall_coefficient_1e-10_m3_C": -1.31}]}, "magnetoresistance": {"about": "The rise of the resistivity in a field, in % and to no finer than 0.001, for equal paths. It depends only on the field times the path. A mean is over fields and currents along x, y and z. These values have no lab check.", "transverse_mean": {"r²SCAN": {"100 T nm": 0.002, "1000 T nm": 0.11}, "PBEsol": {"100 T nm": 0.002, "1000 T nm": 0.13}, "LAK": {"100 T nm": 0.002, "1000 T nm": 0.11}, "HSE06": {"100 T nm": 0.001, "1000 T nm": 0.095}}, "longitudinal_mean": {"r²SCAN": {"100 T nm": 0.001, "1000 T nm": 0.09}, "PBEsol": {"100 T nm": 0.001, "1000 T nm": 0.1}, "LAK": {"100 T nm": 0.001, "1000 T nm": 0.094}, "HSE06": {"100 T nm": 0.001, "1000 T nm": 0.08}}}, "Fermi_surface": {"r²SCAN": {"rho_lambda_1e-16_ohm_m2": 9.67, "mean_speed_1e5_m_s": 9.55, "ballistic_conductance_1e15_S_m2": {"(001)": 0.775, "(110)": 0.769, "(111)": 0.792}}, "PBEsol": {"rho_lambda_1e-16_ohm_m2": 9.66, "mean_speed_1e5_m_s": 8.67, "ballistic_conductance_1e15_S_m2": {"(001)": 0.775, "(110)": 0.769, "(111)": 0.794}}, "LAK": {"rho_lambda_1e-16_ohm_m2": 9.66, "mean_speed_1e5_m_s": 9.94, "ballistic_conductance_1e15_S_m2": {"(001)": 0.775, "(110)": 0.769, "(111)": 0.793}}, "HSE06": {"rho_lambda_1e-16_ohm_m2": 9.67, "mean_speed_1e5_m_s": 10.4, "ballistic_conductance_1e15_S_m2": {"(001)": 0.775, "(110)": 0.769, "(111)": 0.791}}}, "at_0_K": {"Hall_coefficient_1e-10_m3_C": {"r²SCAN": {"equal_mean_free_paths": -1.31, "equal_relaxation_times": -1.27}}, "largest_change_of_a_component_with_finer_meshes_and_sheets_in_r²SCAN": {"equal_mean_free_paths": {"1e-10_m3_C": 0.001, "percent_of_the_largest_component": 0.1}, "equal_relaxation_times": {"1e-10_m3_C": 0.001, "percent_of_the_largest_component": 0.1}}}, "copper_calculated_likewise": {"Hall_coefficient_at_295_K_1e-10_m3_C": {"with_the_phonons'_scattering": {"r²SCAN": -0.399, "PBEsol": -0.389, "RPBE": -0.477}, "equal_mean_free_paths": {"r²SCAN": -0.357, "PBEsol": -0.358, "LAK": -0.35, "HSE06": -0.375}, "equal_relaxation_times": {"r²SCAN": -0.452, "PBEsol": -0.453, "LAK": -0.444, "HSE06": -0.472}}, "transverse_magnetoresistance_at_100_T_nm_percent": {"r²SCAN": 0.027, "PBEsol": 0.027, "LAK": 0.027, "HSE06": 0.028}}, "structure_in_r²SCAN": {"conventional_cell": {"lengths_A": [3.479, 3.479, 3.479], "angles_deg": [90.0, 90.0, 90.0]}, "primitive_vectors_A": [[-1.7395, 1.7395, 1.7395], [1.7395, -1.7395, 1.7395], [1.7395, 1.7395, -1.7395]], "fractional_sites": [["Li", 0.0, 0.0, 0.0]]}, "run_times": ["r²SCAN relaxation of the crystal, with a search for lower electronic states, in our DFT code (1 atoms): 36 s on 16 vCPUs (Intel Xeon).", "r²SCAN Fermi sheets at 295 K, with their orbits in a magnetic field, in our DFT code (1 atoms): 10 s on 16 vCPUs (AMD EPYC).", "r²SCAN Fermi sheets at 0 K, with their orbits in a magnetic field, in our DFT code, 2 runs (1 atoms): 4 to 6 s each on 16 vCPUs (AMD EPYC).", "PBEsol Fermi sheets at 295 K, with their orbits in a magnetic field, in our DFT code (1 atoms): 9 s on 16 vCPUs (AMD EPYC).", "LAK Fermi sheets at 295 K, with their orbits in a magnetic field, in our DFT code (1 atoms): 9 s on 16 vCPUs (AMD EPYC).", "HSE06 Fermi sheets at 295 K, with their orbits in a magnetic field, in our DFT code (1 atoms): 28 s on 16 vCPUs (Intel Xeon).", "r²SCAN phonons and their Hall coefficient, in our DFT code (1 atoms): 215 s on 32 vCPUs (Intel Xeon).", "PBEsol relaxation of the crystal, with a search for lower electronic states, in our DFT code (1 atoms): 22 s on 32 vCPUs (Intel Xeon).", "PBEsol phonons and their Hall coefficient, in our DFT code (1 atoms): 57 s on 32 vCPUs (Intel Xeon).", "RPBE relaxation of the crystal, with a search for lower electronic states, in our DFT code (1 atoms): 11 s on 32 vCPUs (Intel Xeon).", "RPBE phonons and their Hall coefficient, in our DFT code (1 atoms): 61 s on 32 vCPUs (Intel Xeon)."]}